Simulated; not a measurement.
{"formula": "KNbS2", "space_group": "P6_3/mmc", "property": "refractive index and optical absorption", "method": {"name": "r²SCAN by independent particles, moved to HSE06's gap, without excitons, local fields, phonons or spin–orbit coupling", "program": "dft", "known_error": "In our tests on 54 crystals with direct gaps over 1.2 eV, it missed the refractive index measured below the gap by 3% on average, while Abbe numbers were about a quarter too high, and absorption near the edge was often only half the measured."}, "notes": ["The onsets share the error of HSE06's gap. In our tests on 150 semiconductors to which it gave 1 to 4 eV, HSE06 missed the measured gap by 0.3 eV on average, and was up to about 1 eV too narrow in ionic ones."], "structure": {"cell": {"a": 3.463, "c": 15.542}, "sites": [["K", "2a", 0, 0, 0], ["Nb", "2b", 0, 0, 0.25], ["S", "4f", "1/3", "2/3", 0.1512]], "relaxed_in": "r²SCAN", "starting_structure": "a calculated one from the Materials Project"}, "values": {"refractive_index_at_long_wavelengths": 3.18, "electronic_permittivity": 10.1, "refractive_index_at_589_nm": 4.09, "refractive_index_at_589_nm_by_polarisation": {"across c": 4.5, "along c": 3.14}, "birefringence_at_long_wavelengths": 0.827, "birefringence_at_589_nm": 1.365, "abbe_number": null, "onset_of_direct_absorption_at_1_per_μm_eV": 1.6, "onset_above_band_gap_eV": 0.31, "onset_of_direct_absorption_at_10_per_μm_eV": 1.63, "direct_absorption_at_589_nm_per_μm": 39, "efficiency_of_an_ideal_solar_cell_0.5_μm_thick_by_direct_absorption_percent": 23.1}, "ground_state": {"method": "r²SCAN", "program": "dft", "energy_above_hull_meV_per_atom": 0, "magnetic_order": "none"}, "notes_on_the_results": {"notes": ["Every transition is moved up by 0.21 eV, which makes the least direct gap 1.60 eV, as in HSE06. The band gap in HSE06 is 1.29 eV, and without phonons nothing is absorbed between the two.", "The transition across r²SCAN's least direct gap, at K, is allowed: its Kane energy 2|p|²/m is 2.91 eV, as a mean over polarisations (4.4 across c and 0.00 along c). Several states lie at each end, and the Kane energy is summed over those at one end.", "Some polarisation reaches 1 per μm at 1.60 eV, and at 2.00 eV all of them do, a spread of 0.40 eV. By axis, it is first reached at 1.60 eV across c and 2.00 eV along c.", "Up to 9 eV, the mean ε₂, smoothed, has peaks of 14 at 2.7 eV, 10 at 5.1 eV, 9.4 at 6.4 eV and 7.2 at 7.5 eV.", "Light of 589 nm lies above the direct gap, so the index there is the real part of a complex one, which we haven't tested and which can change fast with the wavelength. The mean index doesn't rise from 656 nm to 486, where it is 3.98 and 3.75, so it has no Abbe number.", "Sunlight (AM1.5G) offers 36.2 mA/cm² above the band gap of 1.29 eV, of which a film 500 nm thick on a mirror, with no reflection at its front, absorbs 25.5 by direct transitions. With only the radiative loss of a perfect absorber with that gap, a film's efficiency would be 23.1%. With so indirect a gap a real film also absorbs with a phonon's help, as silicon does, and could be far more efficient.", "The remaining notes are on the crystal's structure and ground state.", "At its size, the gap in r²SCAN is typically 20 to 40% too narrow, by our tests, and can be under half the real one."]}, "run_times": {"this_property": ["HSE06 single point with band energies (8 atoms, 128 k-points, bands at 5 k-points): 21 s on 16 vCPUs (AMD EPYC).", "r²SCAN single point with independent-particle optics, 2 runs (8 atoms, 128 k-points): 6 s (1 k-point for the optics, 22 empty bands) and 2.1 min (42 empty bands) on 4 vCPUs (AMD EPYC).", "Together these used 14 vCPU-minutes."]}}